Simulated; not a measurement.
{"formula": "Sc2NiPd", "space_group": "P4/mmm", "property": "electric field gradients and quadrupole couplings", "method": {"name": "r²SCAN", "program": "our DFT code", "known_error": "In our tests on 74 crystals, 83 quadrupole couplings of various elements lay typically 10% from the measured ones, and within 25% four times in five, though small ones can be far off."}, "notes": ["The gradients are for atoms at rest. Vzz is the tensor's principal value of largest size. A coupling is the size of eQVzz/h, for the isotope's tabulated quadrupole moment Q (Stone, IAEA, INDC(NDS)-0833, 2021).", "The gradient at Pd is what is left of large parts that cancel. In our repeats of gradients over 0.3 × 10²¹ V/m² that passed our other checks, our DFT code's and VASP's sizes differed by over a quarter at 3 of 36 sites of Pd and 12 of 55 of Pt.", "The gradient at Ni is less sure than the known error says. In our repeats of gradients over 0.3 × 10²¹ V/m² that passed our other checks, our DFT code's and VASP's sizes differed by over a quarter at 17 of 48 sites of Ni and 12 of 44 of Ir, against 4% of all others."], "caution": "Some of these results are doubtful; see the notes after them.", "structure": {"cell": {"a": 3.208, "c": 6.499}, "sites": [["Sc", "2g", 0, 0, 0.2374], ["Ni", "1c", 0.5, 0.5, 0], ["Pd", "1d", 0.5, 0.5, 0.5]], "relaxed_in": "r²SCAN", "starting_structure": "a calculated one from the Alexandria database"}, "values": {"sites": {"Sc": {"Vzz_1e21_V_per_m2": -0.07, "asymmetry": 0.0, "Vzz_axis": "along c", "isotope": "45Sc", "quadrupole_coupling_size_MHz": 0.355, "highest_NQR_line_MHz": 0.076}, "Ni": {"Vzz_1e21_V_per_m2": 0.72, "asymmetry": 0.0, "isotope": "61Ni", "quadrupole_coupling_size_MHz": 2.81, "highest_NQR_line_MHz": 1.4}, "Pd": {"Vzz_1e21_V_per_m2": -1.51, "asymmetry": 0.0, "isotope": "105Pd", "quadrupole_coupling_size_MHz": 24.1, "highest_NQR_line_MHz": 7.23}}}, "ground_state": {"method": "r²SCAN", "program": "our DFT code", "energy_above_hull_meV_per_atom": 1, "magnetic_order": "none"}, "notes_on_the_results": {"notes": ["At Sc, a coarser mesh of k-points changes the gradient by 15%.", "At Ni and Pd, a coarser mesh of k-points may change the gradient by up to a quarter, or by 0.04 × 10²¹ V/m² where it is small.", "The remaining notes are on the crystal's structure and ground state.", "Learned potentials relaxed some other structures of this formula and put them higher, and DFT didn't calculate them, so one may still be lower."]}, "run_times": {"this_property": ["Our DFT code, r²SCAN single point with electric field gradients (4 atoms, 15,000 k-points): 15 s on 16 vCPUs (AMD EPYC).", "Our DFT code, r²SCAN single point with electric field gradients (4 atoms, 5,776 k-points): 24 s on 4 vCPUs (AMD EPYC).", "Together these used 5.6 vCPU-minutes."]}}